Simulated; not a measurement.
{"formula": "YCu2F8", "space_group": "I422", "property": "magnetic ground state among collinear orders", "method": {"name": "r²SCAN", "program": "dft", "known_error": "On oxides and halides that come out as metals without a U in our tests, it told rightly whether a magnet has a net moment or is an antiferromagnet in 25 of 44, and gave moments to 32 of 38 that have no magnetic order. Its competing phases and elements may have used one too. Put on one zero, their energies agreed within 0.13 meV per atom in nine of ten, but about one magnetic run in fifty ended in another state."}, "notes": ["The moments are spins alone, and a site's is that within a sphere whose radius is about 0.4 of its atom's shortest bond.", "The polarisation is averaged over about 0.1 eV.", "Without a U, r²SCAN can turn an insulating oxide or halide with moments into a metal.", "r²SCAN can give a metal moments that are too large, or that the real one lacks, and can choose the wrong order."], "caution": "Some of these results are doubtful; see the notes after them.", "structure": {"cell": {"a": 5.345, "c": 10.095}, "sites": [["Y", "2a", 0, 0, 0], ["Cu", "4d", 0, 0.5, 0.25], ["F", "16k", 0.1596, 0.3146, 0.8749]], "relaxed_in": "r²SCAN", "starting_structure": "a calculated one from the Alexandria database"}, "values": {"magnetic_order": "ferromagnetic", "kind_of_order_is_decided_in_this_method": false, "net_moment_μB_per_formula_unit": 1.0, "magnetisation_T": 0.081, "site_moments_μB": {"Cu": 0.4}, "spin_polarisation_at_fermi_level_percent": 100, "whole_band_gap_of_the_insulating_spin_eV": 1.83, "list_of_orders": [{"order": "parallel spins", "energy_meV_per_magnetic_atom": 0}, {"order": "spins opposed in all of the Cu–Cu pairs at 3.78 Å, all at 5.05 Å and none at 5.34 Å", "energy_meV_per_magnetic_atom": 2.4}, {"order": "spins opposed in half of the Cu–Cu pairs at 3.78 Å, half at 5.05 Å and all at 5.34 Å", "energy_meV_per_magnetic_atom": 7.4}, {"order": "spins opposed in half of the Cu–Cu pairs at 3.78 Å, half at 5.05 Å and half at 5.34 Å", "energy_meV_per_magnetic_atom": 8.0}]}, "ground_state": {"method": "r²SCAN", "program": "dft", "energy_above_hull_meV_per_atom": 93}, "notes_on_the_results": {"notes": ["By their coarse meshes of k-points, the list's energies can be several meV off.", "The magnetic order is undecided, since the lowest states are too close to rank with confidence. One of them has opposed spins and no net moment, and the values are for another.", "This is the lowest state found from ten collinear starts. The list's distances and energies, per Cu, are from rougher runs with fewer k-points, on the structure relaxed from parallel spins. With the full k-points, and relaxed only where that promised a gain, the best other state lies 2.3 meV per Cu higher. The list leaves out further states, from +8.6 up.", "The ground state's Fermi level lies about 0.3 eV above a gap of about 0.4 eV, with 1 electron between them for every 11 atoms, and about 0.2 eV below a gap of about 0.9 eV, with 1 hole between them for every 11 atoms. It is a half-metal, with its gap in the minority spin."]}}